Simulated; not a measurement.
{"formula": "C7H7ClN4", "space_group": "P2_1/c", "property": "refractive index and optical absorption", "method": {"name": "r²SCAN+rVV10 by independent particles, moved to HSE06's gap, without excitons, local fields, phonons or spin–orbit coupling", "program": "dft", "known_error": "In our tests on three crystals of molecules or rare-gas atoms the refractive index was 6 to 9% too high, partly because their relaxed cells are denser than the measured ones."}, "notes": ["Local fields, which are strong in a molecule or a molecular ion, would lower the index most along its bonds, and can halve the birefringence.", "The onsets rest on HSE06's gap, which is too narrow in such crystals, and leave out excitons, which lower a real edge and so take back much of that error, or reverse it. In our two tests, that gap lay 0.3 and 0.4 eV above the measured edge of absorption.", "The remaining notes are on the crystal's structure and ground state.", "In a crystal of molecules, the gap in r²SCAN+rVV10 was typically 35 to 45% narrower than by G₀W₀ in our tests."], "structure": {"cell": {"a": 7.69, "b": 15.72, "c": 6.699, "beta": 91.4}, "sites": [["C", "4e", 0.006, 0.1531, 0.1519], ["C", "4e", 0.181, 0.6639, 0.3438], ["C", "4e", 0.1965, 0.5095, 0.2579], ["C", "4e", 0.2985, 0.1324, 0.6546], ["C", "4e", 0.4028, 0.19, 0.7773], ["C", "4e", 0.4475, 0.5772, 0.2948], ["C", "4e", 0.4833, 0.0038, 0.7394], ["H", "4e", 0.0594, 0.0066, 0.7471], ["H", "4e", 0.159, 0.1472, 0.665], ["H", "4e", 0.2136, 0.7091, 0.2269], ["H", "4e", 0.2268, 0.6885, 0.4883], ["H", "4e", 0.336, 0.1398, 0.4993], ["H", "4e", 0.3945, 0.5367, 0.7833], ["H", "4e", 0.4677, 0.1298, 0.1711], ["N", "4e", 0.1546, 0.1444, 0.1477], ["N", "4e", 0.2694, 0.5836, 0.306], ["N", "4e", 0.325, 0.0446, 0.7184], ["N", "4e", 0.4875, 0.2352, 0.8738], ["Cl", "4e", 0.1409, 0.6205, 0.8394]], "relaxed_in": "r²SCAN+rVV10", "starting_structure": "a measured one from the Crystallography Open Database"}, "values": {"refractive_index_at_long_wavelengths": 1.7, "electronic_permittivity": 2.87, "refractive_index_at_589_nm": 1.72, "refractive_index_at_589_nm_by_polarisation": {"at 5° from c": 1.59, "along b": 1.74, "nearly perpendicular to the bc plane": 1.83}, "birefringence_at_long_wavelengths": 0.224, "birefringence_at_589_nm": 0.239, "abbe_number": 38, "onset_of_direct_absorption_at_1_per_μm_eV": 5.27, "onset_above_band_gap_eV": 0.06, "onset_of_direct_absorption_at_10_per_μm_eV": 5.42, "direct_absorption_at_589_nm_per_μm": 0, "efficiency_of_an_ideal_solar_cell_0.5_μm_thick_by_direct_absorption_percent": 0.0}, "ground_state": {"method": "r²SCAN+rVV10", "program": "dft", "energy_above_hull_meV_per_atom": 325, "magnetic_order": "none"}, "notes_on_the_results": {"notes": ["Every transition is moved up by 1.00 eV, which makes the least direct gap 5.25 eV, as in HSE06. The band gap in HSE06 is 5.20 eV, and without phonons nothing is absorbed between the two.", "The transition across r²SCAN+rVV10's least direct gap, at Γ, is weak: its Kane energy 2|p|²/m is 0.17 eV, as a mean over polarisations. That is summed over the 2 transitions within about 0.03 eV of the lowest. The first transition at that point whose mean Kane energy is 1 eV or more lies 0.62 eV higher.", "Some polarisation reaches 1 per μm at 5.26 eV, and at 5.38 eV all of them do, a spread of 0.12 eV. The first polarisation lies nearly perpendicular to the bc plane and the last at 21° from c, 78° apart.", "Up to 12 eV, the mean ε₂, smoothed by 0.1 eV, has peaks of 0.71 at 5.5 eV, 1.7 at 6.2 eV, 2.6 at 7.5 eV and 4.7 at 9.1 eV.", "The remaining notes are on the crystal's structure and ground state.", "Its volume ends 5% smaller than in the measured structure from which it began. The calculation leaves out thermal and zero-point expansion."]}, "run_times": {"this_property": ["HSE06 single point with band energies (76 atoms, 8 k-points, bands at 4 k-points): 41 s on 32 vCPUs (Intel Xeon).", "r²SCAN+rVV10 single point with independent-particle optics (76 atoms, 24 k-points, 12-point k-mesh for the optics, 315 bands, k·p interpolation between the k-points): 50 s on 16 vCPUs (AMD EPYC).", "r²SCAN+rVV10 single point with independent-particle optics (76 atoms, 24 k-points, 1 k-point for the optics, 117 empty bands): 38 s on 16 vCPUs (AMD EPYC).", "Together these used 45 vCPU-minutes."]}}